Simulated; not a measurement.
{"formula": "Na5SiP3", "space_group": "P2_1/c", "property": "band gap", "method": {"name": "HSE06, without phonons or spin–orbit coupling, but for the values that name the coupling", "program": "dft", "known_error": "In our tests on 150 semiconductors to which it gave 1 to 4 eV, HSE06 missed the measured gap by 0.3 eV on average, and was up to about 1 eV too narrow in ionic ones."}, "notes": ["HSE06's band edges were sought on its k-mesh, at points where the ground state's bands lie at or near their edges, and where its own levels pointed to a narrower gap. So a place that symmetry doesn't fix is usually taken from those bands, and is only rough.", "Coordinates of k are in the reciprocal axes of the conventional cell."], "values": {"band_gap_eV": 2.03, "gap_type": "indirect", "valence_top_at": "near k = (0.28, 0, −0.32)", "conduction_bottom_at": "near k = (0.3, 0.4, −0.2)", "least_direct_gap_eV": 2.09, "least_direct_gap_at": "near k = (0.3, 0.4, −0.2)", "band_gap_with_spin_orbit_eV": 2.03}, "structure": {"cell": {"a": 7.892, "b": 7.275, "c": 15.196, "beta": 120.67}, "sites": [["Na", "4e", 0.0541, 0.0076, 0.2427], ["Na", "4e", 0.2434, 0.5268, 0.5811], ["Na", "4e", 0.3369, 0.6556, 0.2583], ["Na", "4e", 0.3411, 0.1633, 0.9187], ["Na", "4e", 0.4131, 0.0156, 0.5881], ["Si", "4e", 0.0109, 0.1385, 0.5834], ["P", "4e", 0.019, 0.181, 0.4348], ["P", "4e", 0.2596, 0.7422, 0.4207], ["P", "4e", 0.2972, 0.2291, 0.7212]], "relaxed_in": "r²SCAN", "starting_structure": "a calculated one from the Materials Project"}, "ground_state": {"method": "r²SCAN", "program": "dft", "energy_above_hull_meV_per_atom": 0, "band_gap_eV": 1.66, "magnetic_order": "none"}, "notes_on_the_results": {"notes": ["Spin–orbit coupling doesn't change the gap in r²SCAN on this structure, and so is taken not to change HSE06's."]}, "run_times": {"this_property": ["HSE06 single point with band energies (36 atoms, 18 k-points, bands at 9 k-points): 64 s on 32 vCPUs (AMD EPYC).", "r²SCAN+SOC single point with band energies (36 atoms, 18 k-points, with a search for the band edges over many further k-points): 38 s on 16 vCPUs (AMD EPYC).", "Together these used 44 vCPU-minutes.", "Of these, the runs added for a study of the band edges with spin–orbit coupling (methods run: r²SCAN+SOC) used 10 vCPU-minutes.", "A calculation may also rest on runs that weren't added for it."]}}